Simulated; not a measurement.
{"material": "amorphous Al₀.₉Mg₀.₁O₁.₂₄N₀.₁₄ on GaN", "family": "amorphous insulators on GaN and silicon carbide", "design": {"channel": "GaN", "host": "Al", "guest": "Mg", "share": 0.1, "nitrogen": 0.1}, "what": "one cell of amorphous Al₀.₉Mg₀.₁O₁.₂₄N₀.₁₄", "formula": "Al47Mg5N7O65", "method": "Quenched from the melt with the learned potential PET-MAD, which also gave the vibrations, and relaxed with its cell in r²SCAN (our DFT code). The gap with vibrations is from one snapshot, so its difference from the gap at rest is noisy. A gap is at Γ. It passes over one filled level for every 20 anions, and up to as many empty ones that are spread over fewer than ten atoms. The optical permittivity is from r²SCAN in VASP.", "check_against_measurements": {"summary": "Barriers for holes were compared with 18 photoemission values from three groups, mostly of simple oxides on GaN. A change of insulator within one group's values was 0.63 eV off, against 1.03 eV for predicting no change, but among the metal oxides alone it was hardly better than predicting no change. Barriers for electrons failed the same check (1.6 eV off, no better than no change), and oxynitrides, the interface's own dipole and the other properties are unchecked.", "properties": {"barrier for holes": {"bar": "missed, with an error in a change of 0.63 eV, where 0.5 was allowed and predicting no change gives 1.03", "least_change_taken_as_resolved": "0.65 eV"}}, "failed": {"barrier for electrons": "an error in a change of 1.63 eV, against a bar of 0.50 and 1.60 for predicting no change"}}, "known_limit": "Against 12 measured cases on GaN and SiC, ten of this method's conduction edges were within about 0.8 eV, as often high as low. MgO's was about 3 eV too low, and that of an oxide of Al and Ti 1.5 eV too high. So a change in the barrier for electrons between insulators was no better than predicting none.", "caveats": ["By our own rule, a cell is partly crystallised if its cations' strongest Bragg peak is over half a perfect crystal's. Glassy ones have 0.15 to 0.4 of it, and some lie between.", "The hybrid's gaps of these glasses can miss those of real films by about 2 eV either way. Silica's is 9.9 eV against a measured 8.9 (Afanas'ev and Stesmans, 2000), and MgO's barriers on GaN are 2.3 eV for holes and 0.1 for electrons, against a measured 1.2 and 2.8 (Supardan and colleagues, 2019)."], "quench_ps": 13.8, "partly_crystallised": false, "gap_ev": {"r2scan": 4.155, "hse06": 5.177, "dielectric_dependent_pbe0": 6.819, "dielectric_dependent_pbe0_with_vibrations": 6.492}, "cations": {"Al": {"anions_around": 4.383, "median_bond_angstrom": 1.812}, "Mg": {"anions_around": 4.4, "median_bond_angstrom": 2.027}}, "largest_force_left_ev_angstrom": 0.024, "structure_from_learned_potential": {"lattice_angstrom": [[11.168, 0.0, 0.0], [0.0, 11.168, 0.0], [0.0, 0.0, 11.168]], "sites_fractional": [["Mg", 0.9264, 0.9428, 0.2765], ["O", 0.8108, 0.3425, 0.2053], ["Al", 0.0525, 0.0427, 0.0153], ["O", 0.0577, 0.7055, 0.4461], ["Al", 0.1246, 0.3066, 0.4667], ["O", 0.7558, 0.1485, 0.3698], ["O", 0.1237, 0.8915, 0.0247], ["Al", 0.7199, 0.8133, 0.4344], ["Al", 0.7549, 0.1524, 0.7161], ["O", 0.8629, 0.3181, 0.5247], ["O", 0.7274, 0.0715, 0.8566], ["O", 0.1837, 0.1271, 0.9787], ["Al", 0.208, 0.2963, 0.9851], ["Al", 0.9747, 0.6866, 0.6041], ["O", 0.4159, 0.5273, 0.015], ["Al", 0.8656, 0.9243, 0.5975], ["O", 0.2219, 0.4027, 0.3962], ["Mg", 0.3427, 0.5319, 0.4055], ["O", 0.5263, 0.0433, 0.243], ["Al", 0.2673, 0.8723, 0.956], ["O", 0.2796, 0.1216, 0.2947], ["O", 0.6884, 0.2653, 0.9726], ["O", 0.6893, 0.5136, 0.588], ["Al", 0.372, 0.9303, 0.7104], ["O", 0.096, 0.3642, 0.6151], ["O", 0.4483, 0.1759, 0.4416], ["Al", 0.0825, 0.5512, 0.0695], ["O", 0.0221, 0.885, 0.6385], ["N", 0.0162, 0.2547, 0.3519], ["N", 0.5197, 0.9009, 0.7801], ["O", 0.3061, 0.5358, 0.2219], ["Al", 0.5705, 0.5318, 0.9514], ["Al", 0.2918, 0.5736, 0.9296], ["O", 0.2151, 0.9367, 0.4739], ["O", 0.188, 0.166, 0.5092], ["O", 0.7741, 0.0785, 0.1301], ["Al", 0.4452, 0.1891, 0.2777], ["Al", 0.86, 0.7063, 0.1006], ["O", 0.1133, 0.631, 0.6694], ["O", 0.6094, 0.2005, 0.6796], ["Al", 0.235, 0.3956, 0.2391], ["O", 0.5965, 0.2557, 0.226], ["Al", 0.7107, 0.2898, 0.3255], ["Mg", 0.5239, 0.2702, 0.8612], ["O", 0.3582, 0.7734, 0.6883], ["O", 0.9751, 0.9548, 0.8785], ["Al", 0.1975, 0.784, 0.4199], ["O", 0.2389, 0.9359, 0.8081], ["Al", 0.4696, 0.7464, 0.8154], ["O", 0.2198, 0.7937, 0.2656], ["Al", 0.2676, 0.6557, 0.6441], ["O", 0.3819, 0.2849, 0.6793], ["Al", 0.983, 0.2841, 0.8587], ["Al", 0.3465, 0.1104, 0.9781], ["O", 0.1425, 0.2944, 0.8356], ["O", 0.8302, 0.08, 0.5969], ["O", 0.9716, 0.0212, 0.4407], ["N", 0.9672, 0.7584, 0.2118], ["O", 0.1564, 0.2904, 0.1465], ["Al", 0.0859, 0.9589, 0.7679], ["Al", 0.5849, 0.5287, 0.461], ["O", 0.4525, 0.494, 0.5446], ["O", 0.3766, 0.0493, 0.6082], ["O", 0.6037, 0.9308, 0.0275], ["O", 0.5838, 0.6893, 0.706], ["Al", 0.9334, 0.3831, 0.6577], ["Al", 0.6523, 0.5515, 0.7307], ["O", 0.9455, 0.1757, 0.9711], ["N", 0.2911, 0.5266, 0.7594], ["O", 0.9139, 0.5339, 0.592], ["Al", 0.4816, 0.9297, 0.1382], ["Al", 0.8873, 0.1639, 0.4606], ["O", 0.1791, 0.6737, 0.0667], ["Al", 0.5827, 0.0024, 0.8878], ["Al", 0.5951, 0.6682, 0.2574], ["Al", 0.6352, 0.7758, 0.0475], ["N", 0.3569, 0.9661, 0.0489], ["O", 0.2884, 0.6751, 0.4869], ["O", 0.6374, 0.8956, 0.5343], ["O", 0.5994, 0.4598, 0.091], ["Mg", 0.2102, 0.2197, 0.6906], ["O", 0.7979, 0.7962, 0.9853], ["O", 0.652, 0.674, 0.4051], ["Al", 0.6807, 0.3303, 0.1105], ["Al", 0.6894, 0.0457, 0.2569], ["O", 0.1821, 0.4632, 0.9868], ["Al", 0.6318, 0.8408, 0.677], ["Al", 0.81, 0.4701, 0.4889], ["O", 0.8943, 0.5159, 0.3592], ["O", 0.6819, 0.4157, 0.4031], ["O", 0.4702, 0.1085, 0.8779], ["Al", 0.4757, 0.1787, 0.6014], ["O", 0.039, 0.0462, 0.1777], ["N", 0.9792, 0.4477, 0.8112], ["O", 0.5093, 0.5398, 0.306], ["O", 0.0937, 0.0894, 0.6872], ["O", 0.87, 0.2584, 0.7494], ["O", 0.3349, 0.7313, 0.9136], ["O", 0.7322, 0.5368, 0.866], ["O", 0.716, 0.672, 0.1525], ["Al", 0.8673, 0.8374, 0.8502], ["Al", 0.7883, 0.1404, 0.9892], ["Al", 0.1285, 0.4778, 0.7393], ["O", 0.5348, 0.4553, 0.8002], ["Al", 0.1255, 0.1622, 0.2434], ["O", 0.7521, 0.9077, 0.3101], ["O", 0.9168, 0.7024, 0.7799], ["O", 0.3847, 0.3286, 0.2221], ["O", 0.5675, 0.6889, 0.9336], ["N", 0.5048, 0.7712, 0.1738], ["O", 0.7777, 0.8818, 0.7285], ["O", 0.9367, 0.5911, 0.0177], ["Al", 0.0948, 0.0203, 0.5414], ["Al", 0.8881, 0.5694, 0.8639], ["O", 0.3634, 0.2718, 0.9782], ["Mg", 0.3366, 0.6994, 0.1668], ["Al", 0.9935, 0.6342, 0.3214], ["Al", 0.3095, 0.0786, 0.4509], ["Al", 0.949, 0.3877, 0.2729], ["Al", 0.4491, 0.4648, 0.1667], ["Al", 0.1144, 0.7976, 0.1486], ["Al", 0.4118, 0.4396, 0.6892], ["O", 0.0581, 0.4993, 0.2179], ["O", 0.8517, 0.7831, 0.5213]]}, "structure_after_r2scan": {"lattice_angstrom": [[11.195, -0.276, 0.114], [-0.276, 11.034, 0.204], [0.114, 0.204, 11.258]], "sites_fractional": [["Mg", 0.9215, 0.9382, 0.2854], ["O", 0.8145, 0.3483, 0.2072], ["Al", 0.0415, 0.042, 0.0133], ["O", 0.055, 0.7076, 0.4511], ["Al", 0.1242, 0.308, 0.4668], ["O", 0.7547, 0.1468, 0.371], ["O", 0.1067, 0.8958, 0.0209], ["Al", 0.7176, 0.8127, 0.4397], ["Al", 0.7545, 0.152, 0.711], ["O", 0.8642, 0.3184, 0.5264], ["O", 0.7226, 0.0763, 0.8552], ["O", 0.1773, 0.1258, 0.9768], ["Al", 0.2062, 0.2936, 0.986], ["Al", 0.9791, 0.6905, 0.6098], ["O", 0.4281, 0.5056, 0.0008], ["Al", 0.8692, 0.9259, 0.5934], ["O", 0.2249, 0.4042, 0.3885], ["Mg", 0.3478, 0.5357, 0.4006], ["O", 0.5209, 0.0413, 0.2391], ["Al", 0.25, 0.8431, 0.9617], ["O", 0.2756, 0.1224, 0.2958], ["O", 0.6863, 0.2676, 0.9774], ["O", 0.6875, 0.5148, 0.5856], ["Al", 0.3696, 0.9252, 0.7125], ["O", 0.0966, 0.3646, 0.6146], ["O", 0.4486, 0.1773, 0.4373], ["Al", 0.0897, 0.5678, 0.0678], ["O", 0.0219, 0.88, 0.64], ["N", 0.0154, 0.2542, 0.3534], ["N", 0.5183, 0.9029, 0.7778], ["O", 0.315, 0.5394, 0.2081], ["Al", 0.5836, 0.5326, 0.948], ["Al", 0.3098, 0.5535, 0.9152], ["O", 0.2129, 0.9373, 0.4772], ["O", 0.1883, 0.1685, 0.5076], ["O", 0.7688, 0.0811, 0.1315], ["Al", 0.4456, 0.189, 0.2747], ["Al", 0.8621, 0.7112, 0.1008], ["O", 0.1175, 0.6299, 0.6729], ["O", 0.6138, 0.1935, 0.6655], ["Al", 0.2448, 0.394, 0.234], ["O", 0.5987, 0.2569, 0.2286], ["Al", 0.7106, 0.2895, 0.3279], ["Mg", 0.5156, 0.275, 0.8801], ["O", 0.3633, 0.7698, 0.685], ["O", 0.9689, 0.9594, 0.8727], ["Al", 0.1978, 0.7857, 0.4248], ["O", 0.2351, 0.9174, 0.8121], ["Al", 0.4721, 0.7437, 0.8171], ["O", 0.2158, 0.8002, 0.2718], ["Al", 0.2722, 0.6515, 0.6406], ["O", 0.3845, 0.2792, 0.6751], ["Al", 0.9807, 0.285, 0.859], ["Al", 0.3354, 0.0975, 0.9794], ["O", 0.1427, 0.3024, 0.8361], ["O", 0.8339, 0.0813, 0.5981], ["O", 0.9693, 0.0169, 0.4482], ["N", 0.9637, 0.7637, 0.2165], ["O", 0.1573, 0.2918, 0.1463], ["Al", 0.0873, 0.9502, 0.7713], ["Al", 0.5868, 0.5229, 0.4581], ["O", 0.4515, 0.4934, 0.5396], ["O", 0.3735, 0.0465, 0.608], ["O", 0.5994, 0.9341, 0.0231], ["O", 0.5848, 0.6894, 0.7092], ["Al", 0.935, 0.385, 0.657], ["Al", 0.6567, 0.5538, 0.7266], ["O", 0.9409, 0.1748, 0.9731], ["N", 0.2969, 0.5171, 0.7517], ["O", 0.9109, 0.5359, 0.5965], ["Al", 0.4778, 0.9282, 0.1336], ["Al", 0.8871, 0.1648, 0.46], ["O", 0.1808, 0.7023, 0.0709], ["Al", 0.5766, 0.0047, 0.884], ["Al", 0.5964, 0.672, 0.2602], ["Al", 0.6359, 0.7794, 0.0494], ["N", 0.3443, 0.9452, 0.0501], ["O", 0.2885, 0.6739, 0.4832], ["O", 0.636, 0.8974, 0.5321], ["O", 0.6105, 0.4655, 0.0909], ["Mg", 0.2105, 0.2235, 0.6913], ["O", 0.7975, 0.8009, 0.986], ["O", 0.6489, 0.6735, 0.4063], ["Al", 0.6867, 0.3346, 0.1125], ["Al", 0.6852, 0.0448, 0.2599], ["O", 0.1828, 0.4738, 0.9859], ["Al", 0.6297, 0.8461, 0.6758], ["Al", 0.8092, 0.4683, 0.4932], ["O", 0.8976, 0.5141, 0.3638], ["O", 0.6819, 0.4103, 0.4087], ["O", 0.465, 0.1068, 0.8834], ["Al", 0.4774, 0.1771, 0.5974], ["O", 0.0379, 0.0414, 0.1807], ["N", 0.9784, 0.4483, 0.813], ["O", 0.5129, 0.534, 0.3046], ["O", 0.1025, 0.0836, 0.6897], ["O", 0.8723, 0.2561, 0.7497], ["O", 0.337, 0.7143, 0.91], ["O", 0.7339, 0.5394, 0.8631], ["O", 0.7164, 0.6771, 0.1557], ["Al", 0.8623, 0.839, 0.8464], ["Al", 0.7801, 0.1401, 0.9886], ["Al", 0.1314, 0.4722, 0.7456], ["O", 0.5383, 0.4509, 0.7956], ["Al", 0.1224, 0.1608, 0.2473], ["O", 0.7473, 0.9071, 0.3115], ["O", 0.9183, 0.7068, 0.78], ["O", 0.3893, 0.329, 0.2167], ["O", 0.5717, 0.6918, 0.9354], ["N", 0.506, 0.7703, 0.1757], ["O", 0.7759, 0.8827, 0.7261], ["O", 0.9421, 0.6006, 0.016], ["Al", 0.0958, 0.0191, 0.5452], ["Al", 0.8927, 0.5698, 0.8655], ["O", 0.3588, 0.2646, 0.9797], ["Mg", 0.3315, 0.7129, 0.1706], ["Al", 0.9943, 0.6397, 0.3242], ["Al", 0.308, 0.0811, 0.4524], ["Al", 0.9527, 0.3924, 0.2752], ["Al", 0.4579, 0.47, 0.161], ["Al", 0.1117, 0.8197, 0.1584], ["Al", 0.418, 0.435, 0.6849], ["O", 0.059, 0.5115, 0.216], ["O", 0.8483, 0.7844, 0.5225]]}, "run_times": ["r²SCAN and HSE06 on the channel's crystal in our DFT code (4 atoms): 11 s on 16 vCPUs (Intel Xeon).", "melt, quench and vibrations of the glass with PET-MAD, 6 runs (124 atoms): 2,934 to 4,886 s each on 4 vCPUs (AMD EPYC).", "r²SCAN relaxation of the glass in our DFT code, 6 runs (124 atoms): 130 to 419 s each on 16 vCPUs (Intel Xeon).", "levels of the glass in our DFT code, once with HSE06 and twice with dielectric-dependent PBE0, 6 runs (124 atoms): 230 to 488 s each on 16 vCPUs (Intel Xeon).", "melt and quench of the insulator on the channel with PET-MAD, 10 runs (312 atoms): 1,017 to 2,799 s each on 16 vCPUs (AMD EPYC, Intel Xeon).", "r²SCAN relaxation of the stack in our DFT code, 10 runs (402 atoms): 338 to 903 s each on 16 vCPUs (Intel Xeon)."]}